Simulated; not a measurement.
{"formula": "VPO4", "space_group": "Pnma", "property": "refractive index and optical absorption", "method": {"name": "r²SCAN+U by independent particles, moved to HSE06's gap, without excitons, local fields, phonons or spin–orbit coupling", "program": "dft", "known_error": "We have no test on magnets, and in our tests on 54 other crystals with direct gaps over 1.2 eV, it missed the refractive index measured below the gap by 3% on average."}, "notes": ["In a magnet one shift for all transitions is crude, and those within an ion's own shell, which colour many such crystals, are missing.", "The onsets share the error of HSE06's gap. In our tests on seven magnetic oxides of Ti or V, HSE06's gap was 0.9 to 2.2 eV wider than the measured one.", "Coordinates of k are in the reciprocal axes of the conventional cell.", "The remaining notes are on the crystal's structure and ground state.", "In our tests on oxides, the gap in r²SCAN with a U missed measured ones by 0.5 eV on average, and was about as often too wide as too narrow.", "r²SCAN+U can choose the wrong magnetic order, or give one to a crystal that really has none."], "caution": "Some of these results are doubtful; see the notes after them.", "structure": {"cell": {"a": 8.679, "b": 6.456, "c": 4.712}, "sites": [["V", "4a", 0, 0, 0], ["P", "4c", 0.1767, 0.25, 0.4763], ["O", "4c", 0.1178, 0.25, 0.7879], ["O", "4c", 0.356, 0.25, 0.445], ["O", "8d", 0.1211, 0.0528, 0.3323]], "relaxed_in": "r²SCAN+U (U = 1 eV on V)", "starting_structure": "a calculated one from the Alexandria database"}, "values": {"refractive_index_at_long_wavelengths": 1.82, "electronic_permittivity": 3.33, "refractive_index_at_589_nm": 1.86, "refractive_index_at_589_nm_by_polarisation": {"along a": 1.84, "along b": 1.84, "along c": 1.89}, "birefringence_at_long_wavelengths": 0.045, "birefringence_at_589_nm": 0.051, "abbe_number": 35, "onset_of_direct_absorption_at_1_per_μm_eV": 3.49, "onset_above_band_gap_eV": 0.05, "onset_of_direct_absorption_at_10_per_μm_eV": 5.2, "direct_absorption_at_589_nm_per_μm": 0, "efficiency_of_an_ideal_solar_cell_0.5_μm_thick_by_direct_absorption_percent": 0.5}, "ground_state": {"method": "r²SCAN+U", "program": "dft", "energy_above_hull_meV_per_atom": 7, "magnetic_order": "antiferromagnetic"}, "notes_on_the_results": {"notes": ["Every transition is moved up by 1.67 eV, which makes the least direct gap 3.48 eV, as in HSE06. The band gap in HSE06 is 3.44 eV, and without phonons nothing is absorbed between the two.", "The transition across r²SCAN+U's least direct gap, at the zone-boundary point k = (0.5, 0, 0.5), is forbidden or nearly so: its Kane energy 2|p|²/m is under 0.01 eV. No transition at that point up to 3.0 eV higher has a mean Kane energy of 1 eV.", "Some polarisation reaches 1 per μm at 3.48 eV, but from 4.24 to 4.70 eV none does, and only at 4.73 eV do they all. By axis, it is first reached at 3.48 eV along a, 4.71 eV along b and 3.50 eV along c. In between, the strongest absorption falls back to 0.00 per μm, at 3.78 eV.", "Up to 10 eV, the mean ε₂, smoothed by 0.1 eV, has 6 peaks, of which the lowest in energy and the most prominent are 0.17 at 4.1 eV, 2.9 at 5.5 eV, 2.1 at 6.7 eV and 3.0 at 8.8 eV.", "A weaker band lies below the main absorption, and the onset at 1 per μm may be either's.", "The remaining notes are on the crystal's structure and ground state.", "The crystal lies 7 meV per atom above another structure of this formula, a measured one (COD 8103857) in space group Cmcm."]}, "run_times": {"this_property": ["HSE06 single point with band energies (24 atoms, 32 k-points, bands at 2 k-points, spin-polarised): 72 s on 16 vCPUs (AMD EPYC).", "r²SCAN+U single point with independent-particle optics (24 atoms, 144 k-points, 72-point k-mesh for the optics, 166 bands, k·p interpolation between the k-points, spin-polarised): 56 s on 16 vCPUs (AMD EPYC).", "r²SCAN+U single point with independent-particle optics (24 atoms, 144 k-points, 1 k-point for the optics, 53 empty bands, spin-polarised): 58 s on 16 vCPUs (AMD EPYC).", "Together these used 50 vCPU-minutes."]}}